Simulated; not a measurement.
{"material": "amorphous Lu₂O₃ on GaN", "family": "amorphous insulators on GaN and silicon carbide", "design": {"channel": "GaN", "host": "Lu", "guest": null, "share": 0.3, "nitrogen": 0}, "what": "one cell of amorphous Lu₂O₃", "formula": "Lu40O60", "method": "Quenched from the melt with the learned potential PET-MAD, which also gave the vibrations, and relaxed with its cell in r²SCAN (our DFT code). The gap with vibrations is from one snapshot, so its difference from the gap at rest is noisy. A gap is at Γ. It passes over one filled level for every 20 anions, and up to as many empty ones that are spread over fewer than ten atoms. The optical permittivity is from r²SCAN in VASP.", "check_against_measurements": {"summary": "Barriers for holes were compared with 18 photoemission values from three groups, mostly of simple oxides on GaN. A change of insulator within one group's values was 0.63 eV off, against 1.03 eV for predicting no change, but among the metal oxides alone it was hardly better than predicting no change. Barriers for electrons failed the same check (1.6 eV off, no better than no change), and oxynitrides, the interface's own dipole and the other properties are unchecked.", "properties": {"barrier for holes": {"bar": "missed, with an error in a change of 0.63 eV, where 0.5 was allowed and predicting no change gives 1.03", "least_change_taken_as_resolved": "0.65 eV"}}, "failed": {"barrier for electrons": "an error in a change of 1.63 eV, against a bar of 0.50 and 1.60 for predicting no change"}}, "known_limit": "Against 12 measured cases on GaN and SiC, ten of this method's conduction edges were within about 0.8 eV, as often high as low. MgO's was about 3 eV too low, and that of an oxide of Al and Ti 1.5 eV too high. So a change in the barrier for electrons between insulators was no better than predicting none.", "caveats": ["By our own rule, a cell is partly crystallised if its cations' strongest Bragg peak is over half a perfect crystal's. Glassy ones have 0.15 to 0.4 of it, and some lie between.", "The hybrid's gaps of these glasses can miss those of real films by about 2 eV either way. Silica's is 9.9 eV against a measured 8.9 (Afanas'ev and Stesmans, 2000), and MgO's barriers on GaN are 2.3 eV for holes and 0.1 for electrons, against a measured 1.2 and 2.8 (Supardan and colleagues, 2019)."], "quench_ps": 15.0, "partly_crystallised": true, "density_g_cm3": 9.233, "optical_permittivity_zz": 3.627, "gap_ev": {"r2scan": 3.572, "hse06": 4.758, "dielectric_dependent_pbe0": 5.726, "dielectric_dependent_pbe0_with_vibrations": 5.441}, "cations": {"Lu": {"anions_around": 5.95, "median_bond_angstrom": 2.226}}, "largest_force_left_ev_angstrom": 0.018, "structure_from_learned_potential": {"lattice_angstrom": [[11.248, 0.0, 0.0], [0.0, 11.248, 0.0], [0.0, 0.0, 11.248]], "sites_fractional": [["O", 0.3775, 0.3138, 0.193], ["Lu", 0.1772, 0.4589, 0.0535], ["Lu", 0.306, 0.9485, 0.1482], ["Lu", 0.7188, 0.4457, 0.1657], ["O", 0.9476, 0.0977, 0.3041], ["O", 0.6142, 0.9463, 0.7118], ["O", 0.4389, 0.5749, 0.6138], ["Lu", 0.0025, 0.9565, 0.9434], ["Lu", 0.3144, 0.826, 0.8913], ["Lu", 0.0272, 0.683, 0.8028], ["O", 0.7925, 0.5201, 0.9864], ["O", 0.8803, 0.328, 0.1844], ["Lu", 0.0798, 0.174, 0.4532], ["Lu", 0.501, 0.0442, 0.8311], ["O", 0.2285, 0.1098, 0.5691], ["O", 0.5569, 0.5228, 0.0786], ["O", 0.7195, 0.9305, 0.4646], ["O", 0.9368, 0.7564, 0.6485], ["Lu", 0.5883, 0.0507, 0.552], ["O", 0.9356, 0.5212, 0.7357], ["Lu", 0.9064, 0.6599, 0.0662], ["Lu", 0.5817, 0.7968, 0.3707], ["O", 0.7104, 0.6789, 0.7581], ["O", 0.5458, 0.2121, 0.9134], ["O", 0.6194, 0.2949, 0.127], ["Lu", 0.4688, 0.3549, 0.024], ["O", 0.6619, 0.9993, 0.942], ["Lu", 0.7094, 0.1655, 0.019], ["O", 0.469, 0.6411, 0.3717], ["Lu", 0.7285, 0.8545, 0.8357], ["O", 0.0867, 0.091, 0.8322], ["O", 0.0693, 0.3106, 0.9919], ["Lu", 0.5353, 0.2438, 0.2991], ["O", 0.3359, 0.9706, 0.7683], ["O", 0.2657, 0.7821, 0.074], ["O", 0.5282, 0.4407, 0.8329], ["O", 0.1186, 0.0035, 0.0987], ["Lu", 0.4421, 0.6734, 0.0944], ["O", 0.0266, 0.3099, 0.7461], ["O", 0.1608, 0.6065, 0.6727], ["O", 0.4215, 0.9541, 0.9958], ["Lu", 0.1794, 0.2573, 0.8399], ["Lu", 0.9235, 0.4113, 0.8907], ["O", 0.2591, 0.3591, 0.6939], ["Lu", 0.3607, 0.5101, 0.7726], ["O", 0.747, 0.1762, 0.6386], ["Lu", 0.1649, 0.9783, 0.694], ["O", 0.2315, 0.8559, 0.3056], ["O", 0.1919, 0.3376, 0.4595], ["Lu", 0.9573, 0.4446, 0.3216], ["O", 0.4709, 0.8362, 0.2101], ["O", 0.8886, 0.087, 0.0381], ["Lu", 0.3069, 0.984, 0.4436], ["O", 0.8739, 0.9695, 0.778], ["O", 0.4452, 0.3707, 0.4312], ["O", 0.7046, 0.6662, 0.4588], ["O", 0.9029, 0.7873, 0.9325], ["O", 0.2135, 0.6193, 0.4094], ["O", 0.4001, 0.6562, 0.8976], ["Lu", 0.6293, 0.2977, 0.7542], ["O", 0.4406, 0.1198, 0.4282], ["O", 0.2986, 0.3873, 0.9302], ["O", 0.2149, 0.8467, 0.5593], ["O", 0.9912, 0.0652, 0.587], ["O", 0.953, 0.3271, 0.4777], ["Lu", 0.9069, 0.1538, 0.7447], ["Lu", 0.0027, 0.1909, 0.1348], ["Lu", 0.0577, 0.9402, 0.2749], ["Lu", 0.1867, 0.6899, 0.2312], ["O", 0.1324, 0.8403, 0.8375], ["Lu", 0.5665, 0.5137, 0.4754], ["Lu", 0.6039, 0.908, 0.0965], ["O", 0.3071, 0.559, 0.16], ["Lu", 0.0807, 0.7153, 0.5209], ["O", 0.1854, 0.0788, 0.326], ["Lu", 0.7675, 0.0305, 0.3078], ["O", 0.9676, 0.8518, 0.4276], ["O", 0.6361, 0.0738, 0.1839], ["Lu", 0.8502, 0.7221, 0.3452], ["Lu", 0.6295, 0.5879, 0.9015], ["O", 0.9504, 0.5839, 0.4618], ["Lu", 0.2957, 0.4343, 0.322], ["O", 0.8469, 0.5752, 0.2294], ["O", 0.678, 0.1609, 0.4077], ["O", 0.0089, 0.7559, 0.203], ["O", 0.6939, 0.4314, 0.6097], ["O", 0.7352, 0.8419, 0.2393], ["O", 0.4963, 0.1836, 0.6719], ["Lu", 0.3542, 0.2544, 0.5554], ["O", 0.6205, 0.754, 0.9892], ["O", 0.1159, 0.4503, 0.2317], ["O", 0.4601, 0.8726, 0.4888], ["Lu", 0.0905, 0.4307, 0.6115], ["Lu", 0.3548, 0.7063, 0.5133], ["Lu", 0.8689, 0.9231, 0.585], ["O", 0.0458, 0.5692, 0.9698], ["Lu", 0.7679, 0.2985, 0.4928], ["O", 0.7935, 0.2722, 0.8659], ["O", 0.6757, 0.4025, 0.3515], ["Lu", 0.8047, 0.5994, 0.6203]]}, "structure_after_r2scan": {"lattice_angstrom": [[11.188, 0.243, -0.18], [0.243, 11.382, 0.066], [-0.18, 0.066, 11.25]], "sites_fractional": [["O", 0.3698, 0.3203, 0.1855], ["Lu", 0.1721, 0.4543, 0.054], ["Lu", 0.3097, 0.9397, 0.1513], ["Lu", 0.7218, 0.4398, 0.1615], ["O", 0.9451, 0.0911, 0.3011], ["O", 0.615, 0.9541, 0.7129], ["O", 0.432, 0.5749, 0.5973], ["Lu", 0.0114, 0.953, 0.9397], ["Lu", 0.3242, 0.8233, 0.8961], ["Lu", 0.0317, 0.6791, 0.8124], ["O", 0.7829, 0.5147, 0.9851], ["O", 0.8899, 0.3246, 0.1867], ["Lu", 0.0735, 0.17, 0.4509], ["Lu", 0.5, 0.0472, 0.8304], ["O", 0.229, 0.109, 0.5673], ["O", 0.5533, 0.5301, 0.0807], ["O", 0.7198, 0.9336, 0.4724], ["O", 0.9339, 0.7515, 0.6524], ["Lu", 0.5919, 0.0608, 0.5551], ["O", 0.9364, 0.5216, 0.7404], ["Lu", 0.8692, 0.6699, 0.0602], ["Lu", 0.5932, 0.8057, 0.3812], ["O", 0.7025, 0.6846, 0.7611], ["O", 0.5418, 0.2154, 0.9112], ["O", 0.618, 0.2948, 0.125], ["Lu", 0.4671, 0.3645, 0.0163], ["O", 0.6632, 0.9966, 0.9417], ["Lu", 0.7074, 0.1621, 0.0164], ["O", 0.4754, 0.6466, 0.351], ["Lu", 0.7388, 0.8573, 0.8352], ["O", 0.0935, 0.0898, 0.8327], ["O", 0.0743, 0.3044, 0.995], ["Lu", 0.5312, 0.249, 0.2955], ["O", 0.3378, 0.9715, 0.7737], ["O", 0.2804, 0.7733, 0.0802], ["O", 0.5257, 0.4454, 0.8329], ["O", 0.1178, 0.994, 0.101], ["Lu", 0.4452, 0.6634, 0.1575], ["O", 0.0223, 0.3079, 0.7468], ["O", 0.1625, 0.5978, 0.6824], ["O", 0.4276, 0.9506, 0.0003], ["Lu", 0.1813, 0.2564, 0.8378], ["Lu", 0.919, 0.4124, 0.895], ["O", 0.2537, 0.3566, 0.6871], ["Lu", 0.3509, 0.5176, 0.7578], ["O", 0.7424, 0.1798, 0.6384], ["Lu", 0.1686, 0.977, 0.6932], ["O", 0.2357, 0.8457, 0.3069], ["O", 0.1789, 0.3354, 0.4471], ["Lu", 0.9619, 0.4413, 0.3231], ["O", 0.4797, 0.8472, 0.2197], ["O", 0.8941, 0.0911, 0.0222], ["Lu", 0.3092, 0.9868, 0.4434], ["O", 0.8791, 0.9717, 0.7756], ["O", 0.4421, 0.371, 0.4301], ["O", 0.7069, 0.6632, 0.4596], ["O", 0.916, 0.7902, 0.9271], ["O", 0.2139, 0.62, 0.4066], ["O", 0.4164, 0.6643, 0.8691], ["Lu", 0.6251, 0.3024, 0.754], ["O", 0.4385, 0.1216, 0.4258], ["O", 0.2923, 0.3992, 0.921], ["O", 0.2167, 0.8439, 0.5591], ["O", 0.9915, 0.0662, 0.5867], ["O", 0.9475, 0.3234, 0.4807], ["Lu", 0.9057, 0.1551, 0.7491], ["Lu", 0.0066, 0.1802, 0.1308], ["Lu", 0.0578, 0.9327, 0.2776], ["Lu", 0.1722, 0.6841, 0.2251], ["O", 0.1399, 0.8354, 0.8336], ["Lu", 0.5653, 0.5129, 0.4687], ["Lu", 0.6086, 0.9047, 0.0964], ["O", 0.3028, 0.5547, 0.1635], ["Lu", 0.0857, 0.7087, 0.5316], ["O", 0.1808, 0.0747, 0.3226], ["Lu", 0.7681, 0.0289, 0.3122], ["O", 0.9721, 0.8462, 0.4308], ["O", 0.6437, 0.07, 0.1768], ["Lu", 0.8578, 0.7157, 0.3472], ["Lu", 0.6091, 0.6027, 0.9006], ["O", 0.9617, 0.5746, 0.4707], ["Lu", 0.2856, 0.4343, 0.3232], ["O", 0.8422, 0.5717, 0.2316], ["O", 0.6771, 0.1625, 0.4055], ["O", 0.9938, 0.758, 0.2003], ["O", 0.6917, 0.4353, 0.6078], ["O", 0.7375, 0.8426, 0.2511], ["O", 0.4926, 0.1876, 0.6717], ["Lu", 0.3485, 0.2543, 0.5513], ["O", 0.6816, 0.7514, 0.005], ["O", 0.1097, 0.4772, 0.2304], ["O", 0.4619, 0.872, 0.4907], ["Lu", 0.0765, 0.4298, 0.6122], ["Lu", 0.356, 0.7145, 0.4951], ["Lu", 0.8767, 0.9229, 0.5859], ["O", 0.0332, 0.5655, 0.9753], ["Lu", 0.7645, 0.2995, 0.4924], ["O", 0.7906, 0.2742, 0.865], ["O", 0.6682, 0.4007, 0.3467], ["Lu", 0.7987, 0.6033, 0.6285]]}, "run_times": ["r²SCAN and HSE06 on the channel's crystal in our DFT code (4 atoms): 11 s on 16 vCPUs (Intel Xeon).", "melt, quench and vibrations of the glass with PET-MAD, 6 runs (100 atoms): 776 to 1,995 s each on 4 vCPUs (AMD EPYC, Intel Xeon).", "r²SCAN relaxation of the glass in our DFT code, 6 runs (100 atoms): 135 to 831 s each on 16 vCPUs (AMD EPYC).", "levels of the glass in our DFT code, once with HSE06 and twice with dielectric-dependent PBE0, 6 runs (100 atoms): 531 to 915 s each on 16 vCPUs (AMD EPYC, Intel Xeon).", "melt and quench of the insulator on the channel with PET-MAD, 10 runs (282 atoms): 927 to 1,490 s each on 16 vCPUs (AMD EPYC, Intel Xeon).", "r²SCAN relaxation of the stack in our DFT code, 10 runs (372 atoms): 522 to 784 s each on 16 vCPUs (AMD EPYC, Intel Xeon)."]}